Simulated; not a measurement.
{"formula": "AlN", "space_group": "P6_3mc", "property": "the phonon spectrum, its stability, and the vibrational entropy and zero-point energy", "method": {"name": "harmonic phonons, starting from the crystal as relaxed in r²SCAN", "program": "dft", "settings": {"functional": "r2SCAN"}, "run_in": "r²SCAN", "as_run": ["Harmonic phonons with r²SCAN, by frozen waves at 12 distinct wavevectors, interpolated by phonopy from a superlattice that is at least 12 Å across. The LO–TO splitting is from Born charges and ε∞ found by perturbation theory with r²SCAN."], "by_quantity": ["standard entropy: r²SCAN, harmonic, at 298 K", "heat capacity: r²SCAN, harmonic, at constant volume, at 298 K", "highest phonon at Γ without LO–TO splitting: r²SCAN, harmonic"], "in_general": "Force constants come from frozen waves, after relaxing the crystal again if the functional is another, and the LO–TO splitting from Born charges. Anharmonicity is left out, so a structure that heat keeps stable can have imaginary modes. Soft modes depend strongly on the cell, and therefore on the functional. Nine in ten simple crystals' entropies lie within 6% of measured ones (76 tests; CRC Handbook; Robie and Hemingway, 1995). The DFT code gives the forces and Born charges. Our own scripts find the force constants and frequencies at the calculated wavevectors. phonopy interpolates between them, and the scripts sum over its modes."}, "notes": ["Harmonic phonons with r²SCAN, by frozen waves at 12 distinct wavevectors, interpolated by phonopy from a superlattice that is at least 12 Å across. The LO–TO splitting is from Born charges and ε∞ found by perturbation theory with r²SCAN.", "Dispersion: every mode's frequency in cm⁻¹ along three lines from Γ, in the reciprocal axes of the conventional cell, up to the wave that doubles the primitive cell. A point with * is interpolated. At ζ = 0 the modes have the field of a long wave along that line."], "values": {"has_no_imaginary_phonon_by_r²SCAN": true, "lowest_optical_phonon_at_Γ_(negative_if_imaginary)_by_r²SCAN_in_cm⁻¹": 250, "highest_phonon_at_Γ_without_the_LO_shift_by_r²SCAN_in_cm⁻¹": 740, "lowest_phonon_among_the_waves_that_double_the_cell_(negative_if_imaginary)_by_r²SCAN_in_cm⁻¹": 181, "most_imaginary_phonon_(negative_or_0_if_there_is_none)_by_r²SCAN_in_cm⁻¹": 0, "top_of_the_phonon_spectrum_by_r²SCAN_in_cm⁻¹": 924, "mean_phonon_frequency_by_r²SCAN_in_cm⁻¹": 532, "ratio_of_the_lowest_phonon_gap's_upper_edge_to_its_lower_(1_if_there_is_no_gap)_by_r²SCAN": 1.07, "zero-point_energy_by_r²SCAN_in_meV_per_atom": 98.9, "vibrational_entropy_at_298_K_by_r²SCAN_in_J/(K·mol_of_atoms)": 9.9, "harmonic_heat_capacity_at_298_K_by_r²SCAN_in_J/(K·mol_of_atoms)": 14.8}, "structure": {"cell": {"a": 3.107, "c": 4.978}, "sites": [["Al", "2b", "1/3", "2/3", 0], ["N", "2b", "1/3", "2/3", 0.3816]], "relaxed_in": "r²SCAN", "starting_structure": "a measured one from the Crystallography Open Database"}, "notes_on_the_results": {"notes": ["Stability: no mode is imaginary at the wavevectors that were calculated, and the interpolation finds none between them, though it can miss a weak instability to a uniform strain.", "At Γ the optical modes are at 250 (×2), 559, 621, 664 (×2), 677 (×2) and 740 cm⁻¹. That is without the field of a longitudinal wave, with which the highest is 924 cm⁻¹. No mode elsewhere is higher.", "On the zone's boundary, where a wave doubles the cell, the lowest mode at each point is 181 cm⁻¹ at A, 235 cm⁻¹ at M and 280 cm⁻¹ at L. The softest has 68% of its kinetic energy on Al and 32% on N, and moves the atoms mostly perpendicular to c.", "Branches, with each element's share of their kinetic energy: 6 from 0 to 579 cm⁻¹ (79% Al, 21% N); 6 from 621 to 924 cm⁻¹ (79% N, 21% Al). The gap between them is 42 cm⁻¹ wide, and the frequency of its upper edge is 1.07 times that of its lower edge.", "The mean frequency is 532 cm⁻¹. By element it is 437 for Al and 627 for N. At 298 K the root-mean-square displacement along one axis, averaged over all directions, is 0.055 Å for Al and 0.058 Å for N.", "The zero-point energy is 98.9 meV per atom, and the vibrational free energy, with it, is 88 meV per atom at 298 K, 36 at 600 K and −85 at 1000 K. At 298 K the entropy is 9.9 and the heat capacity at constant volume 14.8 J/(K·mol of atoms), which is 60% of 3R. These leave out anharmonicity and thermal expansion.", "Along (ζ, 0, 0), ζ = 0: 0 (×3), 250 (×2), 559, 621, 664 (×2), 677, 740, 924; ζ = 1/8*: 94, 95, 171, 269, 307, 542, 621, 663, 678, 679, 736, 911; ζ = 1/4: 172, 188, 311, 324, 407, 511, 625, 664, 678, 690, 734, 874; ζ = 3/8*: 220, 271, 344, 435, 444, 526, 635, 664, 679, 680, 730, 818; ζ = 1/2: 235, 314, 354, 414, 513, 530, 644, 663, 680, 685, 741, 763.", "Along (ζ, ζ, 0), ζ = 0: as above; ζ = 1/6*: 215, 227, 338, 353, 416, 502, 627, 679, 680, 684, 731, 854; ζ = 1/4: 304, 323, 413, 415, 443, 508, 642, 663, 692, 702, 717, 785; ζ = 1/3*: 368 (×2), 374, 464, 475 (×2), 656 (×2), 709, 710 (×2), 744; ζ = 1/2: 235, 314, 354, 414, 513, 530, 644, 663, 680, 685, 741, 763.", "Along (0, 0, ζ), ζ = 0: 0 (×3), 250 (×2), 559, 664 (×2), 677 (×2), 740, 901; ζ = 1/8*: 51 (×2), 94, 245 (×2), 540, 664 (×2), 676 (×2), 753, 897; ζ = 1/4: 100 (×2), 185, 233 (×2), 492, 665 (×2), 675 (×2), 782, 886; ζ = 3/8*: 144 (×2), 211 (×2), 273, 428, 667 (×2), 672 (×2), 813, 867; ζ = 1/2: 181 (×4), 355 (×2), 669 (×4), 843 (×2)."]}, "run_times": {"this_calculation": ["r²SCAN single point, 15 runs: from 2 s to 16 s (both of those: 4 atoms, 8×8×8 k-mesh) on 4 vCPUs (Intel Xeon), summing to 2.5 min.", "r²SCAN single point, 34 runs (16 atoms, 128 k-points): 4 to 16 s each on 16 vCPUs (Intel Xeon), summing to 4.1 min.", "r²SCAN DFPT permittivity and Born charges with their ground state (4 atoms, 320 k-points, 384-point k-mesh for the field's response in a reduced basis): 17 s on 4 vCPUs (Intel Xeon).", "phonopy, phonon spectrum and thermal properties from given force constants (4 atoms): 2 s on 4 vCPUs (Intel Xeon).", "phonopy, phonon dispersion from given force constants (4 atoms): 1 s on 4 vCPUs (Intel Xeon).", "Together these used 78 vCPU-minutes."]}}